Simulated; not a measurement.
{"formula": "CuNi2Ti3(PO4)6", "space_group": "P1", "property": "band gap and magnetic moments under pressure", "method": {"name": "r²SCAN+U (U = 2.4 eV on Ni and 1.4 eV on Ti), from cells of slightly less and more volume with the shape and atoms relaxed, at 0 K", "program": "dft", "known_error": "In our tests of r²SCAN on nine mostly stiff crystals without moments, the gap's dE/d ln V was on average 1.0 eV from the measured one and its dE/dP 7 meV per GPa, though a soft crystal's error per GPa can be many times that, and those tests say nothing of a magnet's slopes."}, "notes": ["The remaining notes are on the crystal's structure and ground state.", "r²SCAN binds monovalent Cu in oxides too weakly against divalent Cu and the metal, by about 0.1 eV for each Cu atom in our test against measurement. So it makes Cu₂O unstable against CuO and Cu, though the real one is stable.", "r²SCAN+U can choose the wrong magnetic order, or give one to a crystal that really has none."], "caution": "Some of these results are doubtful; see the notes after them.", "structure": {"cell": {"a": 8.345, "b": 8.369, "c": 8.442, "alpha": 61.26, "beta": 60.98, "gamma": 61.72}, "sites": [["Cu", "1a", 0, 0, 0], ["Ni", "1a", 0.3601, 0.3623, 0.3518], ["Ni", "1a", 0.8621, 0.866, 0.8516], ["Ti", "1a", 0.2132, 0.2174, 0.2036], ["Ti", "1a", 0.5059, 0.5058, 0.494], ["Ti", "1a", 0.7164, 0.7197, 0.708], ["P", "1a", 0.1075, 0.8101, 0.396], ["P", "1a", 0.3138, 0.6095, 0.8956], ["P", "1a", 0.3994, 0.1083, 0.806], ["P", "1a", 0.6102, 0.9114, 0.3053], ["P", "1a", 0.8097, 0.4067, 0.0946], ["P", "1a", 0.9053, 0.317, 0.5968], ["O", "1a", 0.0463, 0.831, 0.2475], ["O", "1a", 0.1057, 0.3051, 0.4372], ["O", "1a", 0.1213, 0.7611, 0.8929], ["O", "1a", 0.1769, 0.9772, 0.3423], ["O", "1a", 0.2414, 0.0451, 0.843], ["O", "1a", 0.2679, 0.6124, 0.4278], ["O", "1a", 0.3011, 0.4502, 0.0936], ["O", "1a", 0.3555, 0.1783, 0.9667], ["O", "1a", 0.3851, 0.5241, 0.7386], ["O", "1a", 0.4267, 0.2683, 0.607], ["O", "1a", 0.4496, 0.1081, 0.2904], ["O", "1a", 0.4748, 0.6806, 0.8527], ["O", "1a", 0.5303, 0.7532, 0.3608], ["O", "1a", 0.5993, 0.9503, 0.7962], ["O", "1a", 0.6115, 0.4322, 0.2595], ["O", "1a", 0.6717, 0.8671, 0.4704], ["O", "1a", 0.7531, 0.3794, 0.5082], ["O", "1a", 0.7712, 0.9137, 0.1125], ["O", "1a", 0.8026, 0.6083, 0.9384], ["O", "1a", 0.8353, 0.2588, 0.0284], ["O", "1a", 0.8569, 0.4828, 0.6622], ["O", "1a", 0.9028, 0.1252, 0.7505], ["O", "1a", 0.9469, 0.8074, 0.595], ["O", "1a", 0.9767, 0.3547, 0.1621]], "relaxed_in": "r²SCAN+U (U = 2.4 eV on Ni and 1.4 eV on Ti)", "starting_structure": "a calculated one from the Materials Project"}, "values": {"gap_slope_with_pressure_meV_per_GPa": 1.1, "gap_slope_with_log_volume_eV": -0.16, "least_direct_gap_slope_with_log_volume_eV": -0.16, "log_moment_slope_with_log_volume": -0.04, "hydrostatic_bulk_modulus_GPa": 138}, "ground_state": {"method": "r²SCAN+U", "program": "dft", "energy_above_hull_meV_per_atom": 37, "band_gap_eV": 1.01, "magnetic_order": "antiferromagnetic"}, "notes_on_the_results": {"notes": ["With 2% less and more volume (steps of 0.02 in ln V), and the shape and atoms relaxed, in the same magnetic order, the pressure changes by +2.85 and −2.66 GPa, which is a bulk modulus of 138 GPa. Each 1% of volume changes a by 0.36%, b by 0.37% and c by 0.43%, and the angles too.", "The r²SCAN+U gap changes by +6 meV when squeezed and by 0 meV when stretched, so dE/d ln V is −0.16 eV and dE/dP is 1.1 meV per GPa. The two sides differ, so that slope is rough.", "The least direct gap changes by +6 meV when squeezed and by 0 meV when stretched, so its dE/d ln V is −0.16 eV and its dE/dP is 1.2 meV per GPa. The two sides differ, so that slope is rough.", "The integral of the spin density's size, which is 0.14 μB per atom, changes by +0.08% when squeezed and by −0.08% when stretched, so d ln m/d ln V is −0.04.", "A slope of under 1 eV in the volume is within the method's error, so even its sign is unsure.", "The remaining notes are on the crystal's structure and ground state.", "The crystal's relaxation began in space group R3 with 36 atoms in the primitive cell, and didn't keep that symmetry.", "The crystal has moments on Cu, which has no U, and in our tests on such compounds the gap in r²SCAN+U was typically a third of HSE06's."]}, "run_times": {"this_property": ["r²SCAN+U relaxation in a fixed cell, 9 runs (72 atoms, 60 k-points, spin-polarised): from 7.1 min (4 steps) to 15 min (7 steps) on 16 vCPUs (AMD EPYC), summing to 98 min.", "r²SCAN+U single point with band energies, 3 runs (72 atoms, 60 k-points, bands at 48 k-points, spin-polarised): 4.2 to 4.8 min each on 16 vCPUs (AMD EPYC), summing to 14 min.", "Together these used 30 vCPU-hours."]}}